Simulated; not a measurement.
{"formula": "Ag12AlSn3", "space_group": "P4/mmm", "property": "plasma frequency and Fermi velocity", "method": {"name": "r²SCAN", "program": "The DFT code and BoltzTraP2 26.3.1", "known_error": "In our tests on 28 metals, its plasma frequencies missed the measured ones by 13% in the median and were mostly too high, most of all in the magnets Fe and FeSn, at 1.7 and 2.6 times the measured."}, "notes": ["BoltzTraP2 interpolated the bands from 8720 irreducible k-points. The sums over the Fermi surface are at 300 K, without spin–orbit coupling. The plasma frequency is Drude's, unscreened. All electrons are taken to have one mean free path λ, which isn't calculated. Correlations that make electrons heavier are left out.", "The remaining notes are on the crystal's structure and ground state.", "r²SCAN puts grey tin, the reference for Sn, about 0.1 eV per atom too far below white tin, the metal (against the real difference in Mehl et al., arXiv:2010.07168). So a metal's formation energy can be about 0.1 eV too high for each Sn atom, as our fit to measured intermetallics also finds, with a wide scatter. That changes its energy above the hull only where elemental Sn is a competing phase."], "values": {"plasma_frequency_eV": 6.98, "rms_fermi_velocity_1e5_m_per_s": 10.6, "resistivity_times_mean_free_path_1e-16_ohm_m2": 11.2, "lowest_plasma_frequency_eV": 6.27, "highest_plasma_frequency_eV": 7.3, "resistivity_times_mean_free_path_along_best_axis_1e-16_ohm_m2": 10.4, "resistivity_times_mean_free_path_along_worst_axis_1e-16_ohm_m2": 13.0}, "structure": {"cell": {"a": 4.189, "c": 16.687}, "sites": [["Ag", "1a", 0, 0, 0], ["Ag", "1b", 0, 0, 0.5], ["Ag", "2g", 0, 0, 0.2436], ["Ag", "4i", 0, 0.5, 0.1155], ["Ag", "4i", 0, 0.5, 0.3717], ["Al", "1c", 0.5, 0.5, 0], ["Sn", "1d", 0.5, 0.5, 0.5], ["Sn", "2h", 0.5, 0.5, 0.2443]], "relaxed_in": "r²SCAN", "starting_structure": "a calculated one from the Alexandria database"}, "ground_state": {"method": "r²SCAN", "program": "dft", "energy_above_hull_meV_per_atom": 51, "magnetic_order": "none"}, "notes_on_the_results": {"notes": ["The plasma frequency is 7.30 eV in the ab plane and 6.27 along c, with a root mean square of 6.98. On their own k-mesh, these sums have 0.30 states per eV and atom at the Fermi level.", "The resistivity times λ is 10.4 × 10⁻¹⁶ Ω m² in the ab plane and 13.0 along c, with a harmonic mean of 11.2."]}, "run_times": {"this_property": ["r²SCAN single point with band energies, 32 runs (16 atoms, 196 k-points): from 15 s (bands at 40 k-points) to 1.7 min (bands at 320 k-points) on 16 vCPUs, summing to 30 min.", "BoltzTraP2, band interpolation and Boltzmann transport, 5 runs (16 atoms, 8 bands): from 12 s (40 irreducible k-points) to 27 s (1,224 irreducible k-points) on 4 vCPUs (Intel Xeon), summing to 89 s.", "BoltzTraP2, band interpolation and Boltzmann transport, 2 runs (16 atoms, 8 bands): 2.1 min (3,168 irreducible k-points) and 6.2 min (8,720 irreducible k-points) on 32 vCPUs (AMD EPYC).", "Together these used 12 vCPU-hours."]}}